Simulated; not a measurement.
{"material": "amorphous SiO₂/largely crystalline HfO₂ with an oxide layer of 75% Ga and 25% Ba", "family": "dipole layers between amorphous silica and largely crystalline hafnia", "design": {"dopant": "Ga", "codopant": "Ba", "share": 25}, "added_cations_1e14_per_cm2": {"Ba": 1.81, "Ga": 5.44}, "method": "Learned potentials made this structure. NEP89 quenched the two films, and PET-MAD relaxed them, and then, with every mass set to 25 u, melted the middle of the stack at 5000 K, held it at 3200 K for 4.5 ps, cooled it to 1400 K in 9 ps and then to 100 K, and relaxed it. r²SCAN at 500 eV (PAW, Γ point, dipole correction) then relaxed it for up to 12 steps, towards 0.12 eV/Å. Atoms tagged 0 stayed where the potentials put them, and those tagged 2 moved as one body. The undoped stacks' and crystalline oxides' values were calculated beforehand in the DFT code, with the same PAW files. A threshold shift is the vacuum step of a blank, which is the same stack with a layer of HfO₂, less this stack's.", "check_against_measurements": "This method missed its check: for six elements, differences between mean shifts were 0.32 V off, where 0.25 was allowed and predicting no change gives 0.44. That supports a large change's direction, and not its size. The other quantities are unchecked. No measured shift was compared for Ba. No measured shift was compared for Ga.", "limits": "There is no silicon channel, gate metal or fixed charge, and the layer was put at the interface by hand. The potentials have no explicit long-range electrostatics. PET-MAD's energies favour large dipoles more than r²SCAN's do, so it probably exaggerates differences between layers. The slab's free faces can set its gap. The melt's height is fixed by an assumed volume for each oxide, which the added thickness mostly repeats.", "note": "This is one small glass. Its step scatters from glass to glass by 0.6 to 1.2 V, depending on the layer, so only the mean of many is a prediction. A state's shares are as the DFT code divides it among the atoms, and another division would give other shares.", "zero_of_the_shifts": "The blank only adds HfO₂ to HfO₂, which should shift nothing, yet its vacuum step lies 0.26 ± 0.05 V from that of the stack with no layer, for an unknown cause. So the zero of these shifts is unsure by about that much, and those from the blank were mostly more negative than the measured ones.", "threshold_shift_of_all_cells_V": {"mean": -0.39, "standard_error": 0.079, "cells": 128, "mean_from_the_stack_with_no_layer": -0.126}, "r2SCAN": {"vacuum_step_hafnia_less_silica_eV": -0.817, "slab_gap_eV": 3.356, "highest_filled_state_shares": {"O": 0.94, "Si": 0.0, "Hf": 0.01, "Ga": 0.03, "Ba": 0.02}, "lowest_empty_state_shares": {"O": 0.53, "Si": 0.05, "Hf": 0.04, "Ga": 0.37, "Ba": 0.0}, "threshold_shift_V": -0.413, "largest_force_left_eV_per_angstrom": 0.219, "dopants": {"Ba": {"effective_coordination_number": 6.22, "oxygen_bond_angstrom": 2.731, "share_of_its_oxygens_on_Si": 0.21, "share_of_its_oxygens_on_Hf": 0.79}, "Ga": {"effective_coordination_number": 4.0, "oxygen_bond_angstrom": 1.872, "share_of_its_oxygens_on_Si": 0.22, "share_of_its_oxygens_on_Hf": 0.72}}, "Si_O_Si_bridges": 45, "oxygens_on_one_Si": 6, "O_O_bonds": 0}, "structure_from_the_learned_potentials": {"cell_angstrom": [10.5, 10.5, 29.0], "elements": "O Si O O Si Si O O O O O Si O Si O Si O O Si O O O O Si Si O Si O Si O Si O O O Si Si O O Si O O O Si O Si O Si Si Si O O O Si Si O O O Si O O O O O O O Si O O O O O O O O O Hf Hf O O O O O O O O Hf O O O O O O O Hf O O O O O O Hf Hf O O O O Hf O Hf Hf O O O Hf Hf O O O O Hf O O O Hf O Hf O O O Hf Hf Hf O Hf O Hf O Hf Hf Hf Hf O O Hf O O O O Ga O O O O Ga Ga O Ba O O Ba Ga Ga Ga", "tags": "1000001100100110001011011011110010101011100100010011000011100010000010102122111222221221122212122111122111111221111212211121222222222211112211111111111111111111111", "positions_angstrom": [[8.345, 9.503, 9.658], [5.124, 1.172, 6.252], [5.323, 3.706, 8.59], [8.865, 1.651, 5.955], [7.66, 2.62, 6.474], [10.136, 1.412, 6.925], [7.515, 1.195, 12.507], [3.689, 0.441, 10.431], [8.237, 4.099, 6.222], [4.528, 6.225, 8.596], [1.856, 0.389, 12.25], [8.641, 9.618, 8.082], [7.549, 8.554, 5.231], [3.299, 1.108, 11.847], [3.148, 2.695, 11.87], [0.167, 6.698, 8.616], [8.772, 8.165, 7.38], [3.753, 8.69, 9.057], [2.887, 9.973, 9.387], [9.89, 0.076, 7.804], [9.735, 3.713, 10.538], [4.873, 1.092, 12.599], [0.75, 8.021, 7.82], [9.684, 7.578, 11.518], [0.674, 10.301, 11.192], [2.434, 0.303, 8.116], [7.225, 8.726, 10.554], [8.086, 7.845, 11.583], [2.34, 3.707, 10.893], [3.389, 4.56, 10.058], [5.025, 7.752, 8.641], [9.002, 6.321, 5.412], [6.146, 1.811, 10.322], [10.246, 2.674, 7.954], [2.612, 2.109, 15.018], [6.013, 2.256, 8.787], [1.351, 2.64, 14.217], [3.163, 4.462, 7.193], [10.493, 2.54, 9.651], [1.322, 4.544, 11.805], [6.248, 9.791, 11.263], [3.552, 1.296, 5.872], [1.809, 5.321, 6.891], [3.938, 3.118, 14.792], [9.44, 5.14, 6.44], [1.423, 5.681, 8.444], [2.34, 0.419, 6.506], [10.194, 4.535, 11.953], [8.935, 7.883, 5.772], [7.305, 10.165, 7.358], [1.527, 9.499, 10.098], [9.512, 3.767, 13.19], [4.047, 4.688, 8.585], [1.264, 8.144, 6.271], [5.156, 1.198, 7.89], [0.493, 4.634, 6.17], [6.25, 7.807, 9.682], [6.27, 0.852, 11.611], [10.348, 1.068, 10.506], [9.471, 5.82, 7.918], [0.996, 1.225, 6.101], [10.416, 8.448, 5.367], [9.868, 6.127, 12.221], [2.024, 6.709, 6.024], [6.22, 2.295, 5.762], [6.49, 9.203, 6.31], [7.465, 2.416, 8.078], [5.609, 8.139, 7.165], [10.235, 7.252, 10.035], [2.268, 9.375, 5.984], [1.582, 2.798, 9.788], [5.518, 10.246, 5.575], [4.422, 5.062, 23.719], [2.476, 6.531, 18.961], [6.906, 10.311, 21.952], [8.381, 3.311, 23.338], [9.554, 6.6, 19.641], [9.877, 7.827, 14.987], [3.087, 8.831, 19.767], [1.656, 3.308, 21.953], [4.424, 8.56, 23.716], [6.903, 3.312, 21.956], [9.629, 3.32, 21.751], [4.424, 1.561, 23.716], [5.973, 0.078, 17.917], [5.791, 5.062, 22.246], [4.382, 10.313, 21.759], [6.28, 3.728, 18.444], [0.413, 1.734, 20.104], [1.656, 6.808, 21.955], [1.982, 1.556, 23.766], [9.676, 1.563, 23.705], [3.216, 1.473, 19.852], [0.543, 5.058, 22.238], [10.361, 9.071, 11.96], [7.236, 8.562, 23.767], [1.981, 5.056, 23.768], [3.311, 10.427, 17.804], [5.603, 8.646, 20.148], [8.216, 3.08, 16.335], [1.724, 1.53, 18.535], [0.546, 8.557, 22.236], [4.378, 6.813, 21.76], [8.393, 4.885, 19.294], [0.17, 8.337, 20.038], [8.277, 1.836, 18.805], [6.769, 2.027, 17.483], [2.222, 8.07, 16.659], [6.839, 5.709, 18.098], [0.546, 1.557, 22.235], [7.237, 1.56, 23.766], [9.516, 1.455, 14.773], [6.87, 3.404, 13.914], [1.565, 8.574, 18.476], [4.549, 3.211, 19.577], [1.982, 8.559, 23.767], [0.683, 10.337, 18.017], [6.905, 6.811, 21.957], [1.659, 10.308, 21.95], [1.49, 5.07, 17.973], [0.373, 4.969, 19.973], [5.24, 5.201, 20.093], [9.675, 5.063, 23.712], [9.519, 3.19, 19.593], [9.676, 8.56, 23.707], [8.382, 6.809, 23.34], [4.376, 3.316, 21.761], [9.629, 6.812, 21.751], [7.234, 5.061, 23.769], [3.127, 3.307, 23.345], [8.382, 10.309, 23.337], [5.794, 1.56, 22.245], [9.632, 10.312, 21.751], [3.129, 10.307, 23.342], [0.09, 6.789, 17.876], [10.472, 2.952, 15.794], [0.213, 3.145, 17.929], [4.24, 7.067, 19.739], [3.128, 6.807, 23.345], [5.794, 8.561, 22.244], [4.512, 10.389, 19.554], [4.607, 2.404, 17.397], [6.092, 1.141, 15.52], [4.628, 10.332, 16.296], [1.879, 2.154, 16.494], [3.076, 5.379, 16.541], [3.289, 0.646, 14.851], [5.772, 4.974, 16.182], [3.823, 7.155, 16.526], [2.749, 3.71, 18.74], [5.108, 6.872, 17.931], [4.754, 8.504, 15.692], [8.09, 5.844, 16.396], [7.338, 4.436, 15.43], [8.451, 2.298, 13.584], [7.886, 7.319, 18.847], [0.688, 9.734, 14.98], [0.325, 4.909, 16.044], [5.708, 1.556, 20.122], [8.382, 9.892, 19.483], [9.829, 6.506, 16.103], [4.271, 3.992, 16.496], [5.468, 2.195, 14.192]]}, "structure_after_r2SCAN": {"cell_angstrom": [10.5, 10.5, 29.0], "elements": "O Si O O Si Si O O O O O Si O Si O Si O O Si O O O O Si Si O Si O Si O Si O O O Si Si O O Si O O O Si O Si O Si Si Si O O O Si Si O O O Si O O O O O O O Si O O O O O O O O O Hf Hf O O O O O O O O Hf O O O O O O O Hf O O O O O O Hf Hf O O O O Hf O Hf Hf O O O Hf Hf O O O O Hf O O O Hf O Hf O O O Hf Hf Hf O Hf O Hf O Hf Hf Hf Hf O O Hf O O O O Ga O O O O Ga Ga O Ba O O Ba Ga Ga Ga", "tags": "1000001100100110001011011011110010101011100100010011000011100010000010102122111222221221122212122111122111111221111212211121222222222211112211111111111111111111111", "positions_angstrom": [[8.336, 9.491, 9.65], [5.124, 1.172, 6.252], [5.323, 3.706, 8.59], [8.865, 1.651, 5.955], [7.66, 2.62, 6.474], [10.136, 1.412, 6.925], [7.539, 1.248, 12.51], [3.635, 0.398, 10.481], [8.237, 4.099, 6.222], [4.528, 6.225, 8.596], [1.723, 0.392, 12.135], [8.641, 9.618, 8.082], [7.549, 8.554, 5.231], [3.237, 1.062, 11.913], [3.102, 2.671, 11.834], [0.167, 6.698, 8.616], [8.772, 8.165, 7.38], [3.753, 8.69, 9.057], [2.876, 9.964, 9.39], [9.89, 0.076, 7.804], [9.665, 3.634, 10.551], [4.894, 1.164, 12.47], [0.75, 8.021, 7.82], [9.659, 7.557, 11.601], [0.602, 10.283, 11.046], [2.434, 0.303, 8.116], [7.227, 8.716, 10.56], [8.049, 7.804, 11.579], [2.289, 3.694, 10.861], [3.367, 4.537, 10.046], [5.025, 7.752, 8.641], [9.002, 6.321, 5.412], [6.195, 1.788, 10.292], [10.246, 2.674, 7.954], [2.412, 2.487, 14.493], [6.013, 2.256, 8.787], [1.087, 2.779, 13.678], [3.163, 4.462, 7.193], [10.452, 2.518, 9.632], [1.248, 4.562, 11.721], [6.282, 9.795, 11.286], [3.552, 1.296, 5.872], [1.809, 5.321, 6.891], [3.663, 3.569, 14.296], [9.44, 5.14, 6.44], [1.423, 5.681, 8.444], [2.34, 0.419, 6.506], [10.116, 4.472, 11.938], [8.935, 7.883, 5.772], [7.305, 10.165, 7.358], [1.492, 9.456, 10.011], [9.356, 3.807, 13.237], [4.047, 4.688, 8.585], [1.264, 8.144, 6.271], [5.156, 1.198, 7.89], [0.493, 4.634, 6.17], [6.238, 7.816, 9.684], [6.315, 0.859, 11.603], [10.275, 1.032, 10.37], [9.471, 5.82, 7.918], [0.996, 1.225, 6.101], [10.416, 8.448, 5.367], [9.755, 6.034, 12.175], [2.024, 6.709, 6.024], [6.22, 2.295, 5.762], [6.49, 9.203, 6.31], [7.465, 2.416, 8.078], [5.609, 8.139, 7.165], [10.223, 7.209, 10.065], [2.268, 9.375, 5.984], [1.54, 2.776, 9.769], [5.518, 10.246, 5.575], [4.124, 5.53, 23.135], [2.22, 6.976, 18.406], [6.609, 10.779, 21.367], [8.084, 3.779, 22.754], [9.289, 7.076, 19.019], [9.824, 7.968, 14.047], [2.843, 9.277, 19.192], [1.359, 3.776, 21.368], [4.127, 9.028, 23.132], [6.606, 3.78, 21.372], [9.331, 3.788, 21.167], [4.127, 2.029, 23.132], [5.779, 0.533, 17.346], [5.494, 5.53, 21.662], [4.084, 10.781, 21.175], [5.952, 4.317, 17.737], [0.107, 2.18, 19.523], [1.359, 7.276, 21.371], [1.684, 2.024, 23.182], [9.379, 2.031, 23.12], [2.945, 1.9, 19.277], [0.246, 5.526, 21.654], [10.276, 9.122, 11.823], [6.938, 9.03, 23.183], [1.684, 5.524, 23.184], [3.143, 10.825, 17.184], [5.344, 9.1, 19.553], [7.843, 3.494, 15.545], [1.45, 1.98, 17.994], [0.249, 9.025, 21.651], [4.08, 7.281, 21.176], [8.141, 5.365, 18.583], [-0.102, 8.788, 19.431], [8.003, 2.382, 18.21], [6.479, 2.517, 16.941], [1.995, 8.462, 16.093], [6.68, 6.229, 17.335], [0.249, 2.025, 21.65], [6.94, 2.028, 23.182], [9.313, 1.566, 14.85], [6.592, 3.781, 13.243], [1.339, 8.984, 17.923], [4.265, 3.693, 19.012], [1.684, 9.027, 23.182], [0.488, 10.759, 17.451], [6.608, 7.279, 21.372], [1.362, 10.776, 21.365], [1.255, 5.507, 17.392], [0.086, 5.445, 19.38], [4.914, 5.627, 19.558], [9.377, 5.531, 23.128], [9.272, 3.692, 19.014], [9.379, 9.028, 23.123], [8.085, 7.277, 22.755], [4.079, 3.784, 21.177], [9.332, 7.28, 21.166], [6.937, 5.529, 23.185], [2.83, 3.775, 22.761], [8.085, 10.777, 22.752], [5.496, 2.028, 21.66], [9.335, 10.78, 21.166], [2.831, 10.775, 22.758], [-0.179, 7.234, 17.226], [10.289, 3.291, 15.219], [-0.025, 3.58, 17.363], [4.004, 7.5, 19.161], [2.831, 7.275, 22.761], [5.497, 9.029, 21.66], [4.266, 10.836, 18.973], [4.348, 2.844, 16.843], [5.918, 1.67, 14.995], [4.485, 10.754, 15.743], [1.721, 2.578, 15.964], [2.887, 5.816, 16.029], [3.134, 1.055, 14.199], [5.536, 5.509, 15.437], [3.609, 7.586, 15.949], [2.466, 4.144, 18.209], [4.894, 7.296, 17.346], [4.551, 8.937, 15.124], [7.924, 6.275, 15.641], [7.074, 4.952, 14.638], [8.034, 2.405, 13.806], [7.661, 7.821, 18.159], [0.455, 10.05, 14.547], [0.216, 5.284, 15.487], [5.444, 2.051, 19.505], [8.16, 10.405, 18.861], [9.714, 6.84, 15.379], [4.116, 4.472, 15.958], [5.179, 2.69, 13.649]]}, "run_times": ["melt and quench of 2 cells with the learned potential PET-MAD, 64 runs (163 atoms): 2,168 to 7,586 s each on 4 vCPUs (AMD EPYC, Intel Xeon).", "r²SCAN relaxation, 128 runs (163 atoms): 116 to 710 s each on 16 vCPUs (AMD EPYC, Intel Xeon).", "HSE06 single point, 4 runs (163 atoms): 454 to 679 s each on 16 vCPUs (AMD EPYC)."]}